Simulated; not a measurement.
{"formula": "AgCuS", "space_group": "Cmcm", "property": "Seebeck coefficient against doping and temperature", "of": {"carriers": "electrons"}, "method": {"name": "Boltzmann equation at a constant relaxation time, on r²SCAN's bands with spin–orbit coupling", "program": "The DFT code and BoltzTraP2 26.3.1", "known_error": "In our tests on 18 doped crystals with gaps under 1 eV in r²SCAN, it missed 76 measured coefficients by 24 μV/K in the median, and nine in ten by under 100. Our checks add no k-points between the lines that a note describes, so a value can occasionally be off by several times what they show, above all where many bands cross near an edge, as in a supercell."}, "notes": ["The undoped values hang on the gap, and the coefficient above all on the assumption that electrons and holes have the same relaxation time. At 300 K they hold only for a perfect crystal, since a real one's defects can outnumber so few carriers.", "Each mass is that of one parabolic band with as many electrons and the same conductivity or Seebeck coefficient. Those are of the electrons alone, and count the undoped crystal's own among them.", "The values without an axis are for grains of all orientations side by side.", "While one sign of carrier conducts, the coefficient depends on how the relaxation time changes with energy, and not on its length. The second set of values has scattering in proportion to the density of states, which in doped crystals missed measurements by more, nearly always falling short, and sometimes had the wrong sign.", "The highest power factor is sought among the dopings of 10¹⁷ to 10²¹ per cm³ that give the coefficient the carriers' own sign, and leave the Fermi level within 0.5 eV of the gap.", "Doping only moves the Fermi level in the static crystal's bands, which is crude at 10²¹ per cm³. Phonon drag and polarons are left out, and whether the crystal can be so doped or so heated isn't calculated.", "The remaining notes are on the crystal's structure and ground state.", "r²SCAN puts Cu's and Ag's filled d levels too high, so such a compound's gap is typically 0.6 to 1.1 eV too narrow, and can close."], "caution": "Some of these results are doubtful; see the notes after them.", "structure": {"cell": {"a": 3.93, "b": 6.766, "c": 8.273}, "sites": [["Ag", "4a", 0, 0, 0], ["Cu", "4c", 0, 0.4709, 0.25], ["S", "4c", 0, 0.8071, 0.25]], "relaxed_in": "r²SCAN", "starting_structure": "a measured one from the Crystallography Open Database"}, "values": {"net_doping_per_cm3": [1e+18, 1e+19, 1e+20, 1e+21], "seebeck_coefficient_microvolt_per_K": {"300 K": [-525, -332, -174, -59], "600 K": [-216, -438, -272, -102], "900 K": [null, -228, -310, -133]}, "seebeck_coefficient_with_scattering_by_density_of_states_microvolt_per_K": {"300 K": [-439, null, -103, -54], "600 K": [null, -327, -191, -85], "900 K": [null, null, -238, -109]}, "seebeck_coefficient_by_axis_microvolt_per_K": {"a": {"300 K": [-569, -379, -222, -64], "600 K": [-26, -454, -308, -106], "900 K": [6, -138, -323, -134]}, "b": {"300 K": [null, null, null, null], "600 K": [null, null, null, null], "900 K": [null, null, null, null]}, "c": {"300 K": [-533, -338, null, -56], "600 K": [-492, -443, -258, -100], "900 K": [-384, -406, -309, -134]}}, "conductivity_over_relaxation_time_1e18_per_ohm_m_s": {"300 K": [null, null, null, 53], "600 K": [0.14, 0.49, 4.8, 52], "900 K": [1.0, 1.2, 5.1, 51]}, "conductivity_over_relaxation_time_by_axis_1e18_per_ohm_m_s": {"a": {"300 K": [0.027, 0.27, 3.3, 68], "600 K": [0.19, 0.47, 4.9, 66], "900 K": [1.5, 1.5, 5.8, 63]}, "b": {"300 K": [null, null, null, null], "600 K": [null, null, null, null], "900 K": [0.86, null, null, null]}, "c": {"300 K": [0.052, 0.52, null, 52], "600 K": [0.12, 0.56, 5.5, 52], "900 K": [0.72, 0.99, 5.5, 52]}}, "undoped_seebeck_coefficient_microvolt_per_K": {"300 K": null, "600 K": null, "900 K": null}, "undoped_seebeck_coefficient_with_scattering_by_density_of_states_microvolt_per_K": {"300 K": null, "600 K": null, "900 K": null}, "undoped_seebeck_coefficient_by_axis_microvolt_per_K": {"a": {"300 K": 509, "600 K": 132, "900 K": 23}, "b": {"300 K": null, "600 K": null, "900 K": null}, "c": {"300 K": -636, "600 K": -447, "900 K": -380}}, "undoped_conductivity_over_relaxation_time_1e18_per_ohm_m_s": {"300 K": 0.00086, "600 K": 0.14, "900 K": 1.0}, "undoped_conductivity_over_relaxation_time_by_axis_1e18_per_ohm_m_s": {"a": {"300 K": 0.0013, "600 K": 0.2, "900 K": 1.5}, "b": {"300 K": null, "600 K": null, "900 K": 0.86}, "c": {"300 K": 0.00056, "600 K": 0.094, "900 K": 0.7}}, "undoped_carriers_of_each_sign_per_cm3": {"300 K": 9000000000000000.0, "600 K": 1.5e+18, "900 K": 1.1e+19}, "fermi_level_above_the_conduction_band_bottom_eV": {"300 K": [-0.08, -0.02, 0.06, 0.23], "600 K": [-0.2, -0.11, 0.02, 0.22], "900 K": [-0.22, -0.19, -0.05, 0.2]}, "conductivity_mass_in_electron_masses": {"300 K": [null, null, null, 0.53], "600 K": [0.6, 0.6, 0.58, 0.54], "900 K": [0.57, 0.57, 0.57, 0.56]}, "seebeck_mass_in_electron_masses": {"300 K": [1.3, 1.3, 1.6, 2.0], "600 K": [1.8, 1.8, 1.9, 1.8], "900 K": [null, 1.8, 1.8, 1.7]}, "highest_power_factor_over_relaxation_time_1e10_W_per_m_K2_s": {"300 K": null, "600 K": 60, "900 K": null}, "doping_at_that_power_factor_per_cm3": {"300 K": null, "600 K": 6e+20, "900 K": null}, "seebeck_coefficient_at_that_power_factor_microvolt_per_K": {"300 K": null, "600 K": -144, "900 K": null}, "with_a_coefficient_of_at_least_100_microvolt_per_K": {"highest_power_factor_over_relaxation_time_1e10_W_per_m_K2_s": {"300 K": null}, "doping_at_that_power_factor_per_cm3": {"300 K": null}, "seebeck_coefficient_at_that_power_factor_microvolt_per_K": {"300 K": null}}, "gap_of_these_bands_eV": 0.4}, "ground_state": {"method": "r²SCAN", "program": "dft", "energy_above_hull_meV_per_atom": 17, "magnetic_order": "none"}, "notes_on_the_results": {"notes": ["The undoped crystal's own electrons and holes change the coefficient by 10 μV/K or more up to 10¹⁹ per cm³ at 600 K and up to 10¹⁹ at 900 K, and the second set's often at heavier doping and lower temperature too. Those values hang on the gap, and on giving electrons and holes the same relaxation time. r²SCAN usually makes a gap too narrow. HSE06 gives these bands a gap of 1.03 eV.", "The bands have a gap of 0.40 eV, against a gap of 0.40 eV without spin–orbit coupling.", "Within 0.3 eV of their bottom, the conduction bands have minima at a point near k = (0, 0.09, 0) (2 valleys), at a point near k = (0.63, 0, 0) (2 valleys, 0.07 eV higher) and at a point near k = (0.5, 0.5, 0.21) (4 valleys, 0.13 eV higher). Here k is in the reciprocal axes of the conventional cell. Valleys with a barrier of under 15 meV between them count as one. Where two bands cross, the interpolation can make the crossing look like a valley.", "The sums count the calculated bands' states within 1.2 eV of the band edges, with BoltzTraP2's limit on the Fermi function's argument (fd._FD_XMAX) set to 60. For the second set, our script finds the mean squared velocity at each energy in bins of 0.005 meV, on up to eight randomly shifted k-meshes.", "BoltzTraP2 interpolated the bands from 1,147 k-points that symmetry leaves distinct, and misses further points near the edges by about 1 meV. The crystal's lattice planes lie up to 8.3 Å apart, so each k-point near a band edge was put on a line of 12 across the zone, at right angles to those planes. As a check, the sums were repeated with lines of half as many, and with a Fourier series that is smoother from one line to the next, each time with other random shifts. That changes the given tables of Seebeck coefficients and conductivities by 5% or less, with a coefficient's size taken as at least 86 μV/K and at most 500. Any that it changes by over 5%, or doesn't give, is null, as is an axis's coefficient wherever its conductivity is. So is any mass or power factor that rests on one, or itself changes by over 10%, or whose best doping isn't settled."]}, "run_times": {"this_property": ["r²SCAN+SOC single point with band energies, 3 runs (6 atoms, 192 k-points): from 12 s (bands at 78 k-points) to 23 s (bands at 254 k-points) on 16 vCPUs (AMD EPYC), summing to 56 s.", "r²SCAN+SOC single point with band energies, 3 runs (6 atoms, 192 k-points): from 1.8 min (bands at 220 k-points) to 2.7 min (bands at 221 k-points) on 4 vCPUs (Intel Xeon), summing to 7.0 min.", "BoltzTraP2, band interpolation and Boltzmann transport, 3 runs (6 atoms, 6 bands): from 11 s (933 irreducible k-points) to 17 s (1,147 irreducible k-points) on 4 vCPUs (AMD EPYC), summing to 44 s.", "BoltzTraP2, band interpolation and search for valleys (6 atoms, 6 bands, 491 irreducible k-points): 4 s on 4 vCPUs (AMD EPYC).", "Together these used 46 vCPU-minutes."]}}